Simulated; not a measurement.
{"formula": "Mo3Te4", "space_group": "R-3", "property": "vacancy", "of": {"defect": "Mo vacancy", "charge": 0}, "method": {"name": "r²SCAN supercell, relaxed in a fixed cell", "program": "dft", "known_error": "In 25 pure metals the vacancy's energy was 0.3 eV from the measured one on average and up to 1.1 eV off; no alloy or metallic compound was checked, and of magnetic compounds only two oxides, whose O vacancies were 0.3 and 0.9 eV too high."}, "notes": ["It is in a supercell of 56 atoms that repeats every 11.9 Å.", "In the compound the chemical potential of Mo is at most its element's, and wherever it is lower, the vacancy costs less by as much.", "The values leave out spin–orbit coupling."], "caution": "The crystal's structure or ground state is in some doubt; see the notes after the results.", "structure": {"cell": {"a": 10.367, "c": 11.922}, "sites": [["Mo", "18f", 0.0132, 0.155, 0.4049], ["Te", "6c", 0, 0, 0.2149], ["Te", "18f", 0.0091, 0.371, 0.2536]], "relaxed_in": "r²SCAN", "starting_structure": "a measured one from the Crystallography Open Database"}, "values": {"formation_energy_with_its_atom_put_in_its_element_eV": 2.24, "the_same_with_no_atom_moved_eV": 2.44, "element_as": "bcc Mo (space group Im-3m)", "change_of_net_moment_muB": 0.0}, "ground_state": {"method": "r²SCAN", "program": "dft", "energy_above_hull_meV_per_atom": 0, "magnetic_order": "none"}, "notes_on_the_results": {"notes": ["Relaxing moves the nearest atoms: 4 Mo by 0.02 Å inwards on average; 5 Te by 0.03 to 0.15 Å inwards.", "A learned potential (PET-OMat) gave DFT its first guess, and found no other low minimum by pushing the atoms around this vacancy.", "The remaining notes are on the crystal's structure and ground state.", "Its volume ends 6% larger than in the measured structure from which it began, which is beyond the usual error."]}, "run_times": {"this_property": ["The learned potential PET-OMat, relaxations of a supercell with a vacancy (55 atoms, 1 defect position): 22 s on 16 vCPUs (Intel Xeon).", "r²SCAN relaxation in a fixed cell (55 atoms, 3×3×3 k-mesh, 6 steps): 7 s on one H100 GPU.", "r²SCAN relaxation in a fixed cell (56 atoms, 3×3×3 k-mesh, 5 steps): 2.4 min on 16 vCPUs (AMD EPYC).", "r²SCAN single point, 3 runs (55 atoms, 3×3×3 k-mesh): from 58 s to 6.6 min (spin-polarised) on 16 vCPUs (AMD EPYC), summing to 13 min.", "r²SCAN single point, 2 runs (14 atoms): 12 s (108 k-points) and 65 s (500 k-points) on 4 vCPUs.", "r²SCAN single point (55 atoms, 5×5×5 k-mesh): 9 s on one H100 GPU.", "Together these used 4.2 vCPU-hours and 16 s of an H100.", "Its runs, timed or not, include those on the perfect crystal, but not any shared ones behind its element's energy."]}}